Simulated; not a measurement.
{"formula": "LuUO4", "space_group": "R-3m", "property": "orbital make-up of the electronic states", "method": {"name": "r²SCAN+U (U = 1 eV on uranium), with Löwdin's projections of the states", "program": "dft", "known_error": "We haven't tested it with a U on an f shell, and without a U another choice of orbitals often changes a share by 10 to 60% of itself, and typically moves a centre by 0.1 eV, or by 0.3 for an early metal's d and 0.7 for a metal's p."}, "notes": ["The DFT code projects the states on free atoms' orbitals, made orthogonal by Löwdin's method, and our own script averages over energy, so counts and shares are approximate.", "A shell's centre is the mean energy of the middle 80% of its filled states, over all its element's atoms, and its marks are the means around their 10% and 90% points. Its count includes its share of the bonds, so a formally empty shell has one too.", "What a shell has below the lowest energy that is counted, as in the 2s bands of N, O and F, is left out, so its count can be short.", "Energies are from the valence-band top, and states are counted down to −12 eV. A shell may have gaps between its marks, so its centre is a mean and needn't be a level. Weight in a distant band can pull a mark far out, and the centre too.", "The U lowers the filled states of the shell that it acts on and raises the empty ones, so these figures depend on its size.", "In reality the 5f states of U are much changed by spin–orbit coupling and by correlation, which are left out, so their figures are only a rough guide.", "The shares of the highest filled and the lowest empty state are means over any states that are degenerate with them. Those within 0.3 eV can differ, since a flatter band nearby can outweigh that state.", "The rest of the states lies in shells that aren't named, such as most elements' outer s, or in no orbital, as between the atoms. Most metals' empty p shells aren't projected on, so their neighbours' counts and shares take in part of that weight.", "The d shells of Lu and U are wide enough to take in part of the neighbours' states, so their weight in the filled states can be too high.", "r²SCAN puts Lu's filled 4f levels too high, so their centre is too shallow.", "These states are calculated without spin–orbit coupling, which would split Lu 4f.", "The remaining notes are on the crystal's structure and ground state.", "The ground state's moments on uranium are the spins alone, without the orbital moments that spin–orbit coupling brings. The real moments on uranium, and their order, may be quite different, or they may vanish.", "In our tests on UO₂, CeO₂ and CeF₃, the gap in r²SCAN+U was about 1 to 3 eV too narrow (against the measured gaps in Chen and Kaltsoyannis, J. Phys. Chem. C 126, 11426, 2022; Lukens et al., Chemical Science, 2023; and Itoh et al., Journal of Luminescence, 2009).", "With spin–orbit coupling a gap in r²SCAN+U is usually too narrow, so it needn't be nearer the real one than the gap without.", "r²SCAN+U can choose the wrong magnetic order, or give one to a crystal that really has none."], "caution": "The crystal's structure or ground state is in some doubt; see the notes after the results.", "structure": {"cell": {"a": 3.846, "c": 17.599}, "sites": [["Lu", "3a", 0, 0, 0], ["U", "3b", 0, 0, 0.5], ["O", "6c", 0, 0, 0.13], ["O", "6c", 0, 0, 0.379]], "relaxed_in": "r²SCAN+U (U = 1 eV on uranium)", "starting_structure": "a calculated one from the Alexandria database"}, "values": {"filled_shells": {"Lu 5d": {"electrons_per_atom": 1.1, "centre_eV": -4.28, "lower_mark_eV": -5.6, "upper_mark_eV": -2.6}, "Lu 4f": {"electrons_per_atom": 14.0, "centre_eV": -3.49, "lower_mark_eV": -3.9, "upper_mark_eV": -3.0}, "U 6d": {"electrons_per_atom": 1.5, "centre_eV": -5.05, "lower_mark_eV": -6.1, "upper_mark_eV": -3.1}, "U 5f": {"electrons_per_atom": 2.5, "centre_eV": -2.21, "lower_mark_eV": -4.6, "upper_mark_eV": -0.1}, "O 2p": {"electrons_per_atom": 4.7, "centre_eV": -3.7, "lower_mark_eV": -5.5, "upper_mark_eV": -2.1}}, "shares_within_0.3_eV_of_the_valence_band_top_percent": {"U 5f": 80, "O 2p": 17, "U 6d": 1, "the rest": 2}, "shares_within_0.3_eV_of_the_conduction_band_bottom_percent": {"U 5f": 90, "O 2p": 6, "Lu 5d": 2, "the rest": 1}, "shares_of_the_highest_filled_state_percent": {"U 5f": 78, "O 2p": 19, "Lu 5d": 1, "the rest": 2}, "shares_of_the_lowest_empty_state_percent": {"U 5f": 83, "O 2p": 8, "Lu 5d": 8, "the rest": 1}}, "ground_state": {"method": "r²SCAN+U", "program": "dft", "energy_above_hull_meV_per_atom": 33, "magnetic_order": "antiferromagnetic"}, "notes_on_the_results": {"notes": ["The remaining notes are on the crystal's structure and ground state.", "The crystal lies 33 meV per atom above another structure of this formula, one from our own calculations in space group I4/mcm.", "An order of the f orbitals strains the crystal by up to 1.7% and shifts atoms by up to 0.01 Å, which is averaged out in the structure that is given.", "The electrons with a U may settle in several states, and this is the lowest that a search found in this cell. An order of f orbitals can distort a crystal far more here than it really does."]}, "run_times": {"this_property": ["r²SCAN+U single point with density of states (12 atoms, 140 k-points, 1,350-point k-mesh for the density of states, spin-polarised): 97 s on 16 vCPUs (Intel Xeon)."]}}